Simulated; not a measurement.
{"formula": "La10S19", "space_group": "P4_2/n", "property": "spin–orbit splittings at the band edges", "method": {"name": "r²SCAN with spin–orbit coupling", "program": "dft", "known_error": "In our tests on 11 semiconductors with no atom heavier than tellurium, r²SCAN's split-off energies were typically 5% under the measured ones (in Carrier and Wei, arXiv:cond-mat/0403409), while its gaps are usually too narrow, and its spin splittings have had only one test against measurement (Sakano et al., arXiv:1205.3005)."}, "notes": ["The bands, and so the gap, were made self-consistent with spin–orbit coupling, with no atom moved.", "The crystal has an inversion, which with time reversal keeps every level twofold, so no band's spins are split."], "structure": {"origin_choice": 2, "cell": {"a": 9.164, "c": 16.39}, "sites": [["La", "4e", 0.75, 0.25, 0.113], ["La", "8g", 0.041, 0.1519, 0.3769], ["La", "8g", 0.0562, 0.1465, 0.8986], ["S", "2a", 0.25, 0.25, 0.25], ["S", "4e", 0.75, 0.25, 0.4329], ["S", "8g", 0.0299, 0.6998, 0.2511], ["S", "8g", 0.0485, 0.1509, 0.0754], ["S", "8g", 0.0537, 0.148, 0.5619], ["S", "8g", 0.0822, 0.6098, 0.75]], "relaxed_in": "r²SCAN", "starting_structure": "a calculated one from the Materials Project"}, "values": {"r²SCAN_gap_without_the_coupling_eV": 0.98, "r²SCAN_gap_with_the_coupling_eV": 0.98, "valence_top_at": "Γ", "conduction_bottom_at": "Γ", "valence_spin_splitting_meV": 0, "valence_spin_splitting_coefficient_α_eV_Å": 0, "conduction_spin_splitting_meV": 0, "conduction_spin_splitting_coefficient_α_eV_Å": 0}, "ground_state": {"method": "r²SCAN", "program": "dft", "energy_above_hull_meV_per_atom": 0, "magnetic_order": "none"}, "notes_on_the_results": {"notes": ["Without the coupling, neither edge is a threefold level that lies clear of the other bands, so no split-off energy is given.", "The remaining notes are on the crystal's structure and ground state.", "At its size, the gap in r²SCAN is typically 20 to 40% too narrow, by our tests, and can be under half the real one."]}, "run_times": {"this_property": ["r²SCAN+SOC single point with band energies (58 atoms, 18 k-points, with a search for the band edges over many further k-points): 2.6 min on 16 vCPUs (AMD EPYC)."]}}